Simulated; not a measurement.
{"formula": "CaAgBi", "space_group": "P6_3mc", "property": "infrared spectrum", "method": {"name": "r²SCAN+rVV10, from the harmonic vibrations at Γ and the Born charges, with the response to a field in r²SCAN", "program": "dft", "known_error": "In our tests of r²SCAN on 200 measured infrared and Raman lines of 41 crystals, half of the frequencies were within 1.6% and nine in ten within 7%, soft ones worst, but no intensity was compared with a measurement."}, "notes": ["By symmetry, the optical modes are 3E2, seen in Raman spectra alone; 2A1 + 2E1, seen in both Raman and infrared spectra; and 3B1, seen in neither.", "Only a few kinds of bond are examined in naming a mode's motion, so it may also stretch others.", "The lines are at their harmonic, transverse frequencies. Stability away from Γ wasn't calculated. Intensities are areas, averaged over directions and for a mole of the formula as it's written. A relative one has the largest as 100, and is null where symmetry forbids the line. Brackets give the direction of the field that is absorbed. Only the main shares of the kinetic energy are given."], "caution": "Some of these results are doubtful; see the notes after them.", "structure": {"cell": {"a": 4.826, "c": 7.761}, "sites": [["Ca", "2a", 0, 0, 0], ["Ag", "2b", "1/3", "2/3", 0.1828], ["Bi", "2b", "1/3", "2/3", 0.7842]], "relaxed_in": "r²SCAN+rVV10", "starting_structure": "a calculated one from the Materials Project"}, "values": {"infrared_active_lines": 4, "strongest_line_cm-1": null}, "ground_state": {"method": "r²SCAN+rVV10", "program": "dft", "energy_above_hull_meV_per_atom": 0, "magnetic_order": "none"}, "notes_on_the_results": {"notes": ["In r²SCAN+rVV10 the gap is only 0.09 eV, under our limit of 0.1 eV, below which the response to a field may not be converged. So the spectrum's numbers are only as calculated, and none but the number of lines counts as a value.", "The Born charges, as means over directions and each element's atoms, are 2.25 for Ca, 1.03 for Ag and −3.28 for Bi.", "Spin–orbit coupling closes the gap in r²SCAN+rVV10, so these values, which leave it out, may be far off.", "The remaining notes are on the crystal's structure and ground state.", "In r²SCAN+rVV10, a gap as narrow as this crystal's is often half the real one, or less."]}, "run_times": {"this_property": ["r²SCAN+rVV10 finite-difference Γ-point phonons with their ground state (6 atoms, 320 k-points): 34 s on 16 vCPUs (AMD EPYC).", "r²SCAN DFPT permittivity and Born charges with their ground state (6 atoms, 320 k-points, 1,352-point k-mesh for the density and further k-points of its own for the field's response): 51 s on 16 vCPUs (AMD EPYC).", "Together these used 23 vCPU-minutes."]}}